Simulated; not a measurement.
{"formula": "NiRuGa2", "space_group": "P4/mmm", "property": "surface energy and work function", "of": {"face": "(1 1 1)", "termination": "NiRuGa2, with NiRuGa2 at 2.10 Å beneath it as cut"}, "method": {"name": "r²SCAN on a slab", "program": "dft", "known_error": "In our r²SCAN tests, work functions were 0.2 eV too low on average and up to 0.7 (37 faces of 16 crystals), and five elements' mean surface energies within 21% of measurement; compounds' are untested."}, "notes": ["The slab has no spin, so any moment that Ni would take up at the face is left out.", "The surface stress is rough: in our test on one face of a metal, it went from 0.8 to 1.9 N/m with the mesh and the thickness.", "The slab is bare and stoichiometric. A learned potential (PET-OMat) chose its cut and starting positions, from which r²SCAN relaxed it. A reconstruction may have been missed, and no other thickness was tried."], "caution": "The crystal's structure or ground state is in some doubt; see the notes after the results.", "structure": {"cell": {"a": 4.099, "c": 3.038}, "sites": [["Ni", "1a", 0, 0, 0], ["Ru", "1c", 0.5, 0.5, 0], ["Ga", "2e", 0, 0.5, 0.5]], "relaxed_in": "r²SCAN", "starting_structure": "a calculated one from the Open Quantum Materials Database", "slab": {"atoms": 28, "thickness_A": 14.7, "surface_cell": {"a": 5.1, "b": 5.1, "gamma": 69.2}}}, "values": {"surface_energy_J_per_m2": 1.45, "work_function_eV": 4.89, "tensile_surface_stress_averaged_over_directions_N_per_m": 4.4, "outer_atoms_move_out_from_slab_middle_A": {"Ru": -0.11, "Ga": 0.18, "Ni": -0.11}}, "ground_state": {"method": "r²SCAN", "program": "dft", "energy_above_hull_meV_per_atom": 10, "magnetic_order": "none"}, "notes_on_the_results": {"notes": ["The cut breaks 16.4 Ni–Ga (2.55 Å), 16.4 Ru–Ga (2.55 Å), 8.2 Ga–Ga (2.90 Å), 8.2 Ni–Ru (2.90 Å) and 4.1 Ru–Ru (3.04 Å) bonds per nm², for the two new faces together.", "The remaining notes are on the crystal's structure and ground state.", "Learned potentials relaxed some other structures of this formula and put them higher, and DFT didn't calculate them, so one may still be lower."]}, "run_times": {"this_property": ["The learned potential PET-OMat, first guess at the structure, which DFT may not use (4 atoms): 7 s on 4 vCPUs (Intel Xeon).", "The learned potential PET-OMat, screening and relaxations of candidate slabs, 3 runs (at most 112 atoms): from 27 s (1 face) to 2.2 min (13 faces) on 16 vCPUs, summing to 3.1 min.", "r²SCAN relaxation in a fixed cell, 2 runs (cell with vacuum): 42 s (16 atoms, 108 k-points, 4 steps) and 2.0 min (28 atoms, 64 k-points, 5 steps) on 4 vCPUs.", "r²SCAN relaxation in a fixed cell (20 atoms, 81 k-points, cell with vacuum, 6 steps): 13 s on 16 vCPUs (AMD EPYC).", "r²SCAN single point, 5 runs: from 24 s (4 atoms, 4,312 k-points) to 68 s (16 atoms, 252 k-points, cell with vacuum) on 4 vCPUs, summing to 3.8 min.", "r²SCAN single point (20 atoms, 196 k-points, cell with vacuum): 33 s on 16 vCPUs (Intel Xeon).", "Together these used 89 vCPU-minutes.", "These runs were for 3 cuts of its faces together."]}}